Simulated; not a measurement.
{"series": "B*, on the clean faces of conductors", "what_changes": "the face", "about": "These values are gathered from the members' own records, and the series may have further members that aren't given here. A pair of members is compared in the methods that have both. The methods disagree on it if two put it in opposite orders, each by more than any stated margin, and it's otherwise too close to tell if one is within that margin. Signs are counted likewise. A percentage is null where the mean size is within the margin. Agreement between methods doesn't show that they're right.", "quantities": [{"quantity": "the energy of BH3(g) → B* + 1.5 H2(g), in eV", "methods_and_checks": ["Plane-wave PAW DFT. rev-vdW-DF2 made the structures and vibrations, from starts that learned potentials proposed, and r²SCAN+rVV10, optB88-vdW and RPBE are single points on those structures. optB88-vdW is close kin to rev-vdW-DF2, so their agreement shows little, and RPBE has no dispersion, so it binds large fragments too weakly. A star marks what is adsorbed. Each fragment is alone in its cell on a clean face, where a film that grows is crowded and rough. Energies are electronic, with no zero-point energy unless they say so. Against 9 binding energies of H, O and small molecules on Ru, Rh and Ir, derived from measurements, the mean absolute error was 0.33 eV (29% of the mean size) in rev-vdW-DF2, 0.49 (43%) in r²SCAN+rVV10, 0.33 (29%) in optB88-vdW and 0.29 (25%) in RPBE. In rev-vdW-DF2, all of them were too strong. RPBE's error is mostly that of NH₃ and two alkanes, which it binds too weakly or not at all. In rev-vdW-DF2, 7 differences between them of over 0.2 eV (0.61 on average) were 25% off, and 100% had the right sign. So rev-vdW-DF2 missed our pass mark (0.2 eV and 25%, with differences under 50% off and 85% right in sign). Trends between faces are barely tested. No measured case had a halogen, a precursor or a large ligand, or was on Mo or a compound. No measured case had B, Si, P, a bare cluster or a C–C scission, and the error in an energy of formation grows with each atom."], "members": [{"member": "Al₃Sc(111)", "note": "It moves an atom of the slab by 1.28 Å, so it doesn't simply lie on the face as that was cut. It has an atom of B sunk below the slab's outer ones, and lies 0.09 eV in rev-vdW-DF2 under its lowest pose without that. Sites under a face weren't sought, so another face's or fragment's may have been missed.", "rev-vdW-DF2": -0.33, "r²SCAN+rVV10": -0.3, "optB88-vdW": -0.26, "RPBE": -0.06}, {"member": "Al₃Ta(110)", "rev-vdW-DF2": 0.54, "r²SCAN+rVV10": 0.64, "optB88-vdW": 0.64, "RPBE": 0.75}, {"member": "Al₃Ti(110)", "note": "It moves an atom of the slab by 1.06 Å, so it doesn't simply lie on the face as that was cut. ", "rev-vdW-DF2": 0.2, "r²SCAN+rVV10": 0.37, "optB88-vdW": 0.27, "RPBE": 0.53}, {"member": "C54-TiSi₂(111)", "note": "It moves an atom of the slab by 1.21 Å, so it doesn't simply lie on the face as that was cut.", "rev-vdW-DF2": -0.73, "r²SCAN+rVV10": -0.66, "optB88-vdW": -0.64, "RPBE": -0.47}, {"member": "Co(0001)", "rev-vdW-DF2": -0.46, "r²SCAN+rVV10": -0.05, "optB88-vdW": -0.33, "RPBE": -0.04}, {"member": "CoAl(110)", "rev-vdW-DF2": -1.01, "r²SCAN+rVV10": -1.11, "optB88-vdW": -0.86, "RPBE": -0.73}, {"member": "CoSi(100)", "rev-vdW-DF2": 0.07, "r²SCAN+rVV10": 0.04, "optB88-vdW": 0.2, "RPBE": 0.36}, {"member": "CoSi₂(111)", "rev-vdW-DF2": -0.17, "r²SCAN+rVV10": -0.26, "optB88-vdW": 0.04, "RPBE": -0.16}, {"member": "CsCl-type RuSi(110)", "rev-vdW-DF2": -0.2, "r²SCAN+rVV10": -0.23, "optB88-vdW": -0.07, "RPBE": 0.17}, {"member": "Cu(111)", "rev-vdW-DF2": 0.87, "r²SCAN+rVV10": 0.76, "optB88-vdW": 1.01, "RPBE": 1.16}, {"member": "Ir(100)", "rev-vdW-DF2": -2.45, "r²SCAN+rVV10": -2.67, "optB88-vdW": -2.25, "RPBE": -2.2}, {"member": "Ir(111)", "rev-vdW-DF2": -1.48, "r²SCAN+rVV10": -1.64, "optB88-vdW": -1.31, "RPBE": -1.16}, {"member": "Ir(211)", "rev-vdW-DF2": -2.22, "r²SCAN+rVV10": -2.48, "optB88-vdW": -1.98, "RPBE": -1.94}, {"member": "IrAl(110)", "rev-vdW-DF2": -1.0, "r²SCAN+rVV10": -1.13, "optB88-vdW": -0.83, "RPBE": -0.79}, {"member": "IrSi(011)", "rev-vdW-DF2": -0.14, "r²SCAN+rVV10": -0.01, "optB88-vdW": -0.04, "RPBE": -0.01}, {"member": "MnP-type RhSi(011)", "rev-vdW-DF2": 0.12, "r²SCAN+rVV10": 0.1, "optB88-vdW": 0.23, "RPBE": 0.29}, {"member": "Mo(110)", "rev-vdW-DF2": -0.97, "r²SCAN+rVV10": -1.07, "optB88-vdW": -0.84, "RPBE": -0.77}, {"member": "Mo(111)", "rev-vdW-DF2": -1.2, "r²SCAN+rVV10": -1.33, "optB88-vdW": -1.03, "RPBE": -1.04}, {"member": "Mo(321)", "rev-vdW-DF2": -1.34, "r²SCAN+rVV10": -1.43, "optB88-vdW": -1.18, "RPBE": -1.11}, {"member": "NbSi₂(10-12)", "rev-vdW-DF2": -1.17, "r²SCAN+rVV10": -1.17, "optB88-vdW": -1.04, "RPBE": -0.95}, {"member": "Ni(111)", "rev-vdW-DF2": -0.6, "r²SCAN+rVV10": -0.49, "optB88-vdW": -0.48, "RPBE": -0.24}, {"member": "NiAl(110)", "rev-vdW-DF2": -0.37, "r²SCAN+rVV10": -0.46, "optB88-vdW": -0.26, "RPBE": -0.07}, {"member": "NiSi(111)", "rev-vdW-DF2": -0.94, "r²SCAN+rVV10": -1.03, "optB88-vdW": -0.76, "RPBE": -0.8}, {"member": "NiSi₂(111)", "rev-vdW-DF2": 0.53, "r²SCAN+rVV10": 0.76, "optB88-vdW": 0.56, "RPBE": 0.64}, {"member": "Pt(111)", "rev-vdW-DF2": -1.6, "r²SCAN+rVV10": -1.8, "optB88-vdW": -1.44, "RPBE": -1.25}, {"member": "PtSi(011)", "rev-vdW-DF2": 0.34, "r²SCAN+rVV10": 0.23, "optB88-vdW": 0.48, "RPBE": 0.48}, {"member": "Rh(100)", "rev-vdW-DF2": -2.31, "r²SCAN+rVV10": -2.52, "optB88-vdW": -2.1, "RPBE": -2.02}, {"member": "Rh(111)", "rev-vdW-DF2": -1.29, "r²SCAN+rVV10": -1.44, "optB88-vdW": -1.14, "RPBE": -0.96}, {"member": "Rh(211)", "rev-vdW-DF2": -2.14, "r²SCAN+rVV10": -2.36, "optB88-vdW": -1.91, "RPBE": -1.82}, {"member": "RhAl(110)", "rev-vdW-DF2": -0.55, "r²SCAN+rVV10": -0.61, "optB88-vdW": -0.39, "RPBE": -0.3}, {"member": "Ru(0001)", "rev-vdW-DF2": -1.19, "r²SCAN+rVV10": -1.31, "optB88-vdW": -1.05, "RPBE": -0.88}, {"member": "Ru(10-11)", "rev-vdW-DF2": -2.23, "r²SCAN+rVV10": -2.43, "optB88-vdW": -2.01, "RPBE": -1.93}, {"member": "Ru(10-15)", "rev-vdW-DF2": -1.88, "r²SCAN+rVV10": -2.04, "optB88-vdW": -1.67, "RPBE": -1.6}, {"member": "RuAl(100)", "rev-vdW-DF2": 0.68, "r²SCAN+rVV10": 0.92, "optB88-vdW": 0.77, "RPBE": 0.72}, {"member": "TaSi₂(10-12)", "rev-vdW-DF2": -0.99, "r²SCAN+rVV10": -0.97, "optB88-vdW": -0.85, "RPBE": -0.77}, {"member": "W(110)", "rev-vdW-DF2": -1.21, "r²SCAN+rVV10": -1.39, "optB88-vdW": -1.05, "RPBE": -1.02}, {"member": "tetragonal MoSi₂(112)", "note": "It moves an atom of the slab by 1.0 Å, so it doesn't simply lie on the face as that was cut. It has an atom of B sunk below the slab's outer ones, and lies 0.69 eV in rev-vdW-DF2 under its lowest pose without that. Sites under a face weren't sought, so another face's or fragment's may have been missed.", "rev-vdW-DF2": -0.6, "r²SCAN+rVV10": -0.53, "optB88-vdW": -0.51, "RPBE": -0.34}, {"member": "tetragonal WSi₂(112)", "note": "It has an atom of B sunk below the slab's outer ones, and lies 0.58 eV in rev-vdW-DF2 under its lowest pose without that. Sites under a face weren't sought, so another face's or fragment's may have been missed.", "rev-vdW-DF2": -0.48, "r²SCAN+rVV10": -0.42, "optB88-vdW": -0.37, "RPBE": -0.21}, {"member": "γ-TiAl(110)", "rev-vdW-DF2": -0.42, "r²SCAN+rVV10": -0.41, "optB88-vdW": -0.32, "RPBE": -0.15}, {"member": "δ-Ni₂Si(100)", "rev-vdW-DF2": -0.43, "r²SCAN+rVV10": -0.47, "optB88-vdW": -0.31, "RPBE": -0.26}, {"member": "θ-CuAl₂(001)", "rev-vdW-DF2": -0.37, "r²SCAN+rVV10": -0.26, "optB88-vdW": -0.33, "RPBE": -0.33}], "agreement": {"margin": 0.05, "all methods but RPBE": {"on_each_member's_sign": {"agree": 37, "disagree": 0, "too_close_to_tell": 4}, "on_each_pair's_order": {"agree": 758, "disagree": 13, "too_close_to_tell": 49}}, "all methods": {"on_each_member's_sign": {"agree": 36, "disagree": 1, "too_close_to_tell": 4}, "on_each_pair's_order": {"agree": 743, "disagree": 26, "too_close_to_tell": 51}}, "r²SCAN+rVV10 against rev-vdW-DF2": {"on_each_member's_sign": {"agree": 38, "disagree": 0, "too_close_to_tell": 3}, "on_each_pair's_order": {"agree": 764, "disagree": 7, "too_close_to_tell": 49}, "mean_difference": -0.0376, "mean_absolute_difference_as_percent_of_the_mean_size": 13.4, "mean_absolute_difference_in_changes_between_members_as_percent_of_their_mean_size": 16.4}, "optB88-vdW against rev-vdW-DF2": {"on_each_member's_sign": {"agree": 39, "disagree": 0, "too_close_to_tell": 2}, "on_each_pair's_order": {"agree": 778, "disagree": 0, "too_close_to_tell": 42}, "mean_difference": 0.139, "mean_absolute_difference_as_percent_of_the_mean_size": 15.1, "mean_absolute_difference_in_changes_between_members_as_percent_of_their_mean_size": 5.7}, "RPBE against rev-vdW-DF2": {"on_each_member's_sign": {"agree": 38, "disagree": 1, "too_close_to_tell": 2}, "on_each_pair's_order": {"agree": 760, "disagree": 11, "too_close_to_tell": 49}, "mean_difference": 0.24, "mean_absolute_difference_as_percent_of_the_mean_size": 26.0, "mean_absolute_difference_in_changes_between_members_as_percent_of_their_mean_size": 10.5}}}]}